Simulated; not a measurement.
{"formula": "LiCu3TiS4", "space_group": "P-43m", "property": "relaxed structure and ground state", "method": {"name": "vdW-DF-cx", "program": "VASP 6.6.1", "in_general": "The crystal is relaxed with density functional theory in VASP, a plane-wave PAW code, using vdW-DF-cx, a nonlocal van der Waals functional, with spin. DFT starts from a learned potential's guess (PET-MAD or PET-OMat) where that lies near the starting structure, and from the starting structure too where the guess goes far. A few collinear magnetic orders are tried wherever a moment survives, and the relaxation keeps the starting symmetry unless such an order lowers it. All this is at 0 K, for perfectly ordered crystals, without zero-point energy, spin–orbit coupling or a Hubbard U. VASP gives the energies, forces and stresses, and our own optimiser moves the atoms and the cell, with the stress corrected for the finite cutoff."}, "structure": {"cell": {"a": 5.441}, "sites": [["Li", "1a", 0, 0, 0], ["Cu", "3c", 0, 0.5, 0.5], ["Ti", "1b", 0.5, 0.5, 0.5], ["S", "4e", 0.2587, 0.2587, 0.2587]], "relaxed_in": "vdW-DF-cx", "starting_structure": "a calculated one, made by putting other elements into a structure from the Materials Project or the Crystallography Open Database and relaxing it with the learned potential PET-OMat", "before_relaxation": {"space_group": "P-43m", "cell": {"a": 5.496}, "sites": [["Li", "1a", 0, 0, 0], ["Cu", "3c", 0, 0.5, 0.5], ["Ti", "1b", 0.5, 0.5, 0.5], ["S", "4e", 0.2599, 0.2599, 0.2599]]}}, "values": {"volume_Å3_per_atom": 17.9, "density_g_per_cm3": 3.85, "formation_energy_eV_per_atom": -0.859, "band_gap_eV": 1.55, "least_direct_gap_eV": 1.96, "magnetic_order": "none"}, "notes_on_the_results": {"notes": ["Relaxed LiCu₃TiS₄: space group P-43m, 9 atoms in the primitive cell, 17.90 Å³ per atom, 3.85 g/cm³", "Neighbours: Li has 4 S at 2.44 Å [LiS₄ tetrahedron]. Cu has 4 S at 2.33 Å and 2 Ti at 2.72 Å [CuS₄ tetrahedron]. Ti has 4 S at 2.27 Å and 6 Cu at 2.72 Å [TiS₄ tetrahedron]. S has 1 Ti at 2.27 Å, 3 Cu at 2.33 Å and 1 Li at 2.44 Å. The shortest Li–Cu distance is 3.85 Å and Cu–Cu 3.85 Å.", "Formation energy: −0.859 eV per atom, from bcc Li (space group Im-3m), fcc Cu (space group Fm-3m), ω-Ti (space group P6/mmm; vdW-DF-cx puts this form 14 meV per atom lower than hcp Ti) and orthorhombic S₈ (space group Fddd).", "Magnetism: no moments survive from a start with parallel spins.", "Band gap (vdW-DF-cx): 1.55 eV, indirect, from R to X. The least direct gap is 1.96 eV, at a point near k = (0.17, 0.1, 0). Here k is in the reciprocal axes of the conventional cell."]}, "run_times": {"this_calculation": ["The learned potential PET-MAD, first guess at the structure, which DFT may not use (9 atoms): 12 s on 4 vCPUs (AMD EPYC).", "VASP, vdW-DF-cx single point, 2 runs (9 atoms): 31 s (128 k-points) and 43 s (32 k-points, spin-polarised, light settings) on 16 vCPUs (AMD EPYC).", "The learned potential PET-OMat, finite-difference Hessian to precondition DFT's relaxation (9 atoms): 12 s on 4 vCPUs (AMD EPYC).", "VASP, vdW-DF-cx relaxation (9 atoms, 32 k-points, 3 steps): 64 s on 16 vCPUs (AMD EPYC).", "VASP, vdW-DF-cx single point with band energies (9 atoms, 54 k-points, bands at 98 k-points): 63 s on 16 vCPUs (AMD EPYC).", "Together these used 55 vCPU-minutes."]}}